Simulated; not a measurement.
{"subject": "Segregation of Cl in place of Ti to the coincidence interface of C54 TiSi2(001) with Ru(0001)", "series": ["Guests in place of Ti at the coincidence interface of C54 TiSi2(001) with Ru(0001), in which the guest changes", "Cl in place of Ti at the interfaces of TiSi2 (C54), in which the other material or the faces that meet changes"], "method": "Plane-wave PAW r²SCAN, at a cutoff of 450 eV, with no spin–orbit coupling, zero-point energy or entropy. The periodic cell has 132 sites and one guest for every 0.79 nm² of the interface, 9.5 Å from its images. Its size is fixed, and its second interface, whose atoms are held, is 14.9 Å away across the TiSi2. The learned potential PET-MAD proposed forms at the interface from 24 starts. r²SCAN relaxed 3 of those forms, mostly the likeliest to be lowest. The perfect crystal, in a cell of 96 sites, was searched likewise. Throughout, the perfect crystal included, the guest replaces one Ti atom. It may prefer another sort of site, which isn't compared here. A guest beside a vacancy wasn't tried, and a large one may lie lower there. Nor was it tried on the sites of the Ru or inside that, where it may lie lower. Relaxations ran to 0.015 eV/Å, looser than the program's default, on 6 k-points with a Gaussian smearing of 0.25 eV. Each energy is a single point on 31 k-points, at a smearing of 0.15 eV, with a search for lower electronic states, extrapolated to no smearing. In those the program solves a few k-points and interpolates to the rest, which isn't its default, and the search's trials take a coarser mesh. The other cells' meshes are about as dense. The other methods are such single points on r²SCAN's lowest structures, scaled to their own volume of TiSi2: PBEsol (390 eV, lengths × 0.996) and RPBE (390 eV, lengths × 1.0114). Neighbours are an element's atoms up to 1.25 times as far as its nearest. A segregation energy is a form's energy less that of the guest's lowest form in the perfect crystal, so a negative one means that the interface binds it. Whether the guest would dissolve or precipitate isn't tested.", "known_errors": "In our tests on 6 cases at interfaces, twice the area moved the lowest segregation energy by 0.04 eV on average (8% of the mean size, and at most 0.11 eV), and the change in the work of separation by 0.07 eV on average (8% of the mean size, and at most 0.18 eV). Harder searches on other potentials found a form over 0.05 eV lower, in the bulk or at the interface, in none of 20 random cases, and on the faces in 4 of 20. None of those tests had a compound wire or SiO2. ", "lab_check": "Too few measurements could be compared to pass or fail our segregation energies at interfaces. Against the only one, a loosely measured enthalpy at Al's interface with Al₂O₃, r²SCAN bound the guest too weakly, by 57% of the measured size.", "clean_interface": {"method": "r²SCAN", "surface_cells_of_wire_and_partner": [1, 3], "angle_between_their_shortest_lattice_vectors_deg": 29.9, "wire_strain_percent": 0, "partner_principal_strains_percent": [2.0, 1.4], "wire_thickness_A": 14.9, "partner_thickness_A": 8.4, "wire_atoms_in_a_full_layer": 12, "wire_atoms_added_at_the_interface": 0, "wires_outer_layers": [{"atoms": 12, "spacing_from_the_partners_first_layer_A": 1.99}], "pairs_across_the_interface": {"Si-Ru": {"shortest_A": 2.45, "within_3.08_A": {"pairs_per_nm2": 30.5, "mean_A": 2.51}}, "Ti-Ru": {"shortest_A": 2.61, "within_3.67_A": {"pairs_per_nm2": 15.3, "mean_A": 2.63}}}, "work_of_separation_J_m2": 4.92, "work_of_parting_one_layer_within_the_wire_J_m2": 3.43, "found_by": "learned potentials' searches over translations and the number of the wire's formula units, with the lowest forms relaxed in r²SCAN. The orientation and termination were chosen, and the interface was kept sharp."}, "in_the_perfect_crystal": [{"form": "in place of Ti", "r²SCAN": {"site_without_the_guest": {"neighbours": "10 Si at a mean 2.67 Å and 4 Ti at a mean 3.19 Å", "Voronoi_volume_A3": 14.0}, "guest_off_that_site_A": 1.08, "guest_to_neighbours_A": {"Si": [2.23, 2.23], "Ti": [2.61, 2.61]}, "guest_Voronoi_volume_A3": 16.1, "largest_move_of_the_host_A": 0.53, "guest_Bader_charge_e": -0.97}}], "at_the_interface": [{"form": "in place of Ti, 1.1 Å from the plane (the tightest site)", "such_places_per_nm2": 5.09, "r²SCAN": {"site_without_the_guest": {"neighbours": "8 Si at a mean 2.70 Å, 3 Ru at a mean 2.63 Å and 2 Ti at a mean 3.14 Å", "Voronoi_volume_A3": 13.8}, "guest_off_that_site_A": 0.52, "guest_to_neighbours_A": {"Ru": [2.27, 2.28, 2.29], "Si": [2.9, 2.92, 2.93, 2.95, 2.97, 2.97, 3.01, 3.01]}, "guest_Voronoi_volume_A3": 14.9, "largest_move_of_the_host_A": 0.22, "guest_Bader_charge_e": -0.53, "segregation_energy_eV": -1.05}}, {"form": "in place of Ti, 2.6 Å from the plane (the roomiest site)", "such_places_per_nm2": 5.09, "r²SCAN": {"site_without_the_guest": {"neighbours": "10 Si at a mean 2.68 Å and 4 Ti at a mean 3.18 Å", "Voronoi_volume_A3": 14.2}, "guest_off_that_site_A": 0.95, "guest_to_neighbours_A": {"Ti": [2.36], "Si": [2.49, 2.54, 2.67, 2.72, 2.86, 2.92]}, "guest_Voronoi_volume_A3": 16.5, "largest_move_of_the_host_A": 0.58, "guest_Bader_charge_e": -0.77, "segregation_energy_eV": -0.68}}], "lowest_form": {"segregation_energy_eV": {"r²SCAN": -1.05, "PBEsol": -1.23, "RPBE": -1.05}, "agreement": "The methods agree on the sign. In r²SCAN, PBEsol and RPBE the interface binds the guest. They span 0.18 eV, or 15% of the largest."}, "cohesion": {"method": "The cell is parted between its two materials by 13 Å of vacuum, with a dipole correction, and relaxed. The change in the work of separation is the guest's energy on the faces less that in its lowest form at the interface (Rice and Wang's measure), so a positive one strengthens it and a negative one embrittles it. This is ideal brittle parting, with no plasticity, and it matters only as far as the guest gathers there. r²SCAN relaxed 2 of the potential's forms on the faces. The two materials stay joined at the cell's second interface.", "lab_check": "This sort missed its lab check, of the sign of a guest's effect on adhesion. With the guest in the lowest form that counted on either face, r²SCAN (in some cases r²SCAN+rVV10) had the right sign in 12 of 13 cases where it lowers a measured adhesion, and in 6 of 11 where it raises one (3 of 11 before we found values on oxides' faces unsound, and stopped counting them). With the guest kept on the wire's face those were 9 of 13 and 9 of 11. Most of the measurements are loose, and a bare face can be far more reactive than a real one.", "with_the_guest_on_the_face_of_the_wire": {"form": "2.4 Å beyond the outermost plane of the face of TiSi2, with one Ti site left empty 5.1 Å away", "r²SCAN": {"site_without_the_guest": {"neighbours": "8 Si at a mean 2.70 Å and 2 Ti at a mean 3.18 Å"}, "guest_off_that_site_A": 5.1, "guest_to_neighbours_A": {"Ti": [2.26]}, "largest_move_of_the_host_A": 0.55, "guest_Bader_charge_e": -0.64, "change_in_work_function_eV": 0.91, "segregation_energy_eV": -6.83}, "change_in_work_of_separation_eV_per_guest": {"r²SCAN": -5.77, "PBEsol": -5.09, "RPBE": -5.57}, "at_this_coverage": {"r²SCAN": {"J_m2": -1.18, "percent_of_the_clean_work": -23.9}}, "agreement": "The methods agree on the sign. In r²SCAN, PBEsol and RPBE it lowers the work of separation of the interface. They span 0.68 eV, or 12% of the largest."}, "with_the_guest_on_the_face_of_the_other_material": {"form": "1.9 Å beyond the outermost plane of the face of Ru, with one Ti site left empty on the other face", "r²SCAN": {"site_without_the_guest": {"neighbours": "8 Si at a mean 2.70 Å and 2 Ti at a mean 3.18 Å"}, "guest_to_neighbours_A": {"Ru": [2.48, 2.48, 2.49]}, "largest_move_of_the_host_A": 0.37, "guest_Bader_charge_e": -0.49, "change_in_work_function_eV": -0.02, "segregation_energy_eV": -6.5}, "change_in_work_of_separation_eV_per_guest": {"r²SCAN": -5.45, "PBEsol": -4.97, "RPBE": -5.09}, "at_this_coverage": {"r²SCAN": {"J_m2": -1.11, "percent_of_the_clean_work": -22.6}}, "agreement": "The methods agree on the sign. In r²SCAN, PBEsol and RPBE it lowers the work of this parting, which isn't the easiest. They span 0.48 eV, or 9% of the largest."}, "notes_on_the_results": {"doubts": ["The clean TiSi2 parts more easily within itself, so this isn't where the joint would break, and its own atoms may also gain by staying on the other face."]}}, "structure": {"about": "The lowest form at the interface, relaxed in r²SCAN, in Å, from the guest outwards. The interface is normal to z.", "cell": [[9.515, 0.0, 0.0], [4.715, 8.265, 0.0], [-1.969, -2.081, 23.231]], "atoms": "Cl 0.00 0.00 0.00; Ru -0.86 -1.49 1.47; Ru -0.87 1.46 1.52; Ru 1.66 -0.02 1.58; Si -2.47 1.47 -0.37; Si -2.55 -1.38 -0.36; Si 0.10 -1.26 -2.65; Si 2.56 -1.41 -0.36; Si 0.11 -2.95 -0.28; Si 0.18 1.41 -2.61; Si 0.04 2.99 -0.31; Si 2.57 1.52 -0.36; Ti -2.29 0.07 -2.60; Ru 1.57 2.74 1.56; Ru 1.61 -2.77 1.60; Ru -3.21 -0.01 1.64; Ti 2.56 0.08 -2.57; Ru -0.02 -0.02 3.68; Si -2.13 -2.59 -2.58; Si -2.27 2.78 -2.61; Si 2.53 -2.64 -2.60; Ru 3.97 1.36 1.64; Si 2.44 2.79 -2.60; Ru -3.22 2.76 1.59; Ru -3.20 -2.79 1.63; Ru -0.80 -4.19 1.68; Ru 2.35 1.35 3.72; Ru 2.37 -1.37 3.72; Ru -0.04 2.74 3.72; Ru -2.39 1.37 3.71; Ru -0.02 -2.76 3.71; Ru -2.37 -1.39 3.72; Ti -2.29 -4.03 -0.52; Ti 4.78 0.08 -0.53; Si -1.00 -0.57 -4.75; Ti 0.11 4.17 -2.56; Si 1.29 0.75 -4.73; Ti -1.06 2.14 -4.74; Ti 1.34 -1.98 -4.75; Si -4.70 -2.74 -0.34; Si -4.66 -1.36 -2.61; Si 4.77 2.82 -0.35; Si 4.92 1.51 -2.61; Si -1.07 -3.38 -4.73; Si -3.47 0.76 -4.74; Ru -5.53 -1.39 1.61; Ru -0.82 1.36 5.78; Ru -0.79 -1.39 5.78; Ru 1.56 -0.02 5.81; Ru -4.77 -0.01 3.73; Si 3.74 -0.58 -4.74; Si 1.34 3.56 -4.73; Ru -2.39 -4.15 3.74; Ti -3.41 -1.97 -4.72; Ti 3.68 2.16 -4.72; Ru 1.56 2.74 5.80; Ru 1.58 -2.76 5.80; Ru 4.73 2.74 3.76; Ru -3.19 -0.02 5.82; Ru -4.76 -2.77 3.76; Ti 4.88 4.25 -2.57; Si -1.08 0.76 -6.87; Si 1.36 -0.58 -6.87; Ru -5.56 -4.12 1.68; Ru 3.94 1.36 5.80; Ru -3.19 2.73 5.80; Ru -3.17 -2.76 5.80; Ru -0.80 -4.14 5.82; Ti -1.04 -1.99 -6.87; Ti 1.32 2.16 -6.86; Si -3.40 -0.59 -6.86; Si 1.31 -3.38 -6.87; Si -1.04 3.55 -6.86; Si 3.67 0.76 -6.86; Ru -0.01 -0.01 7.97; Ti 3.71 -1.98 -6.86; Ru -5.56 -1.39 5.80; Ti -7.04 -4.08 -0.54; Si -5.82 -3.39 -4.73; Ru 2.34 1.35 7.89; Ru -2.41 1.35 7.89; Ru -0.01 -2.78 7.89; Si -3.45 -3.37 -6.85; Ru 2.37 -1.38 7.93; Ru -0.03 2.75 7.93; Ru -2.39 -1.38 7.93; Si 6.10 3.57 -4.73; Si 3.72 3.55 -6.86; Ti 0.14 0.09 -8.99; Ru -5.55 -4.16 5.82; Ru -7.15 -4.14 3.74; Ru -4.76 -0.01 7.97; Ru -2.36 -4.14 7.97; Si -2.27 -1.30 -9.00; Si -2.20 1.49 -8.99; Si 0.20 -2.65 -9.00; Ti 6.07 2.15 -6.86; Si 2.49 -1.30 -9.00; Si 0.08 2.83 -9.00; Si 2.55 1.49 -8.99; Ru -4.77 -2.78 7.89; Ru 4.73 2.75 7.93; Si -0.70 -1.40 9.87; Si -0.76 1.43 9.86; Ti 1.67 0.00 10.04; Ti 4.90 0.09 -8.98; Ti 2.50 4.22 -8.98; Si 1.64 -2.70 9.86; Si 1.66 2.73 9.87; Si -4.56 -2.65 -8.99; Ti -3.09 0.00 10.04; Si 4.84 2.83 -9.00; Si -3.12 -2.70 9.86; Si -3.10 2.73 9.87; Si 4.00 1.43 9.86; Ti -0.69 -4.13 10.04; Si 0.09 -1.29 -11.11; Si 0.17 1.48 -11.12; Si -5.46 -1.40 9.87; Ti -2.25 0.09 -11.15; Ti 2.51 0.09 -11.15; Ru -7.12 -4.14 7.97; Si -2.18 -2.66 -11.12; Si -2.31 2.84 -11.11; Si 2.57 -2.66 -11.12; Si 2.44 2.84 -11.11; Ti 0.11 4.23 -11.15; Si -4.67 -1.29 -11.11; Ti -5.45 -4.13 10.04; Si 4.93 1.47 -11.12; Ti 7.26 4.22 -8.99; Ti 4.87 4.23 -11.15"}, "run_times": ["relaxations with the learned potential PET-MAD, which propose the guest's sites, 3 runs (96 to 132 atoms): 256 to 310 s each on 16 vCPUs (AMD EPYC, Intel Xeon).", "r²SCAN relaxation, 21 runs (96 to 132 atoms): 79 to 4,938 s each on 8 vCPUs (AMD EPYC, Intel Xeon).", "r²SCAN single point, with a search for lower electronic states, in the DFT code, 2 runs (96 atoms): 330 to 468 s each on 8 vCPUs (AMD EPYC, Intel Xeon).", "PBEsol stresses of the perfect crystal, for its lattice, in the DFT code (6 atoms): 76 s on 16 vCPUs (AMD EPYC).", "PBEsol single point, with a search for lower electronic states, in the DFT code, 2 runs (96 atoms): 151 to 155 s each on 8 vCPUs (AMD EPYC).", "RPBE stresses of the perfect crystal, for its lattice, in the DFT code (6 atoms): 59 s on 16 vCPUs (AMD EPYC).", "RPBE single point, with a search for lower electronic states, in the DFT code, 2 runs (96 atoms): 175 to 266 s each on 8 vCPUs (AMD EPYC, Intel Xeon).", "r²SCAN single point, with a search for lower electronic states, in the DFT code, 4 runs (132 atoms): 785 to 2,085 s each on 16 vCPUs (AMD EPYC, AMD EPYC 9755, Intel Xeon).", "PBEsol single point, with a search for lower electronic states, in the DFT code, 3 runs (132 atoms): 296 to 1,253 s each on 16 vCPUs (Intel Xeon).", "PBEsol single point, with a search for lower electronic states, in the DFT code, 2 runs (132 atoms): 19 to 26 s each on one H200.", "RPBE single point, with a search for lower electronic states, in the DFT code, 3 runs (132 atoms): 185 to 621 s each on 16 vCPUs (AMD EPYC, Intel Xeon).", "RPBE single point, with a search for lower electronic states, in the DFT code, 2 runs (132 atoms): 17 to 23 s each on one H200.", "r²SCAN single point, with a search for lower electronic states, in the DFT code (132 atoms): 56 s on one H200.", "r²SCAN single point, with a search for lower electronic states, in the DFT code, in which at least one calculation stopped for want of memory (132 atoms): 2,103 s on 16 vCPUs (AMD EPYC 9755).", "r²SCAN single point, with a search for lower electronic states, in the DFT code (132 atoms): 888 s on 32 vCPUs (AMD EPYC)."]}